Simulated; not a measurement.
{"formula": "La10Sn3Sb3", "space_group": "P-62m", "property": "Mössbauer parameters", "of": {"nucleus": "119Sn"}, "method": {"name": "r²SCAN", "program": "dft", "known_error": "In our tests its isomer shifts missed 27 measured ones by 0.12 mm/s on average, and its splittings were typically a quarter off, and too large for tin(II)."}, "notes": ["The parameters are for atoms at rest. Velocities are for the γ ray of 23.87 keV. The splitting has the sign of eQVzz, for the excited level's tabulated quadrupole moment Q of −132 mb (Stone, IAEA, INDC(NDS)-0833, 2021).", "The hyperfine field rests on the calculated magnetic order, leaves out its orbital and dipolar parts, and isn't given as a value. At Sb in Pd₂MnSb it was 15% too large (Phys. Rev. C 13, OSTI 7362589).", "The isomer shift is against CaSnO₃ or SnO₂, from the density at the nucleus by a straight line that is fitted to the measured shifts of 27 sites. How well it ranks similar crystals hasn't been tested.", "Spin–orbit coupling is left out, which can move the gradients at and beside Sn and Sb. In our tests it moved some heavy elements' by next to nothing, and Bi's in Bi₂Se₃ by over half.", "The gradients are those of the magnetic state, whose order, uneven filling of the orbitals or slight distortion can give a site a gradient or an asymmetry that the structure's symmetry forbids.", "The remaining notes are on the crystal's structure and ground state.", "r²SCAN can give a metal moments that are too large, or that the real one lacks, and can choose the wrong order."], "values": {"sites": {"Sn": {"isomer_shift_mm_per_s": 1.87, "quadrupole_splitting_mm_per_s": -0.63, "Vzz_1e21_V_per_m2": 7.19, "asymmetry": 0.63, "Vzz_axis": "along c", "contact_hyperfine_field_T": null}}}, "structure": {"cell": {"a": 9.622, "c": 6.791}, "sites": [["La", "3f", 0.259, 0, 0], ["La", "3g", 0.74, 0, 0.5], ["La", "4h", "1/3", "2/3", 0.2485], ["Sn", "3f", 0.6158, 0, 0], ["Sb", "3g", 0.3821, 0, 0.5]], "relaxed_in": "r²SCAN", "starting_structure": "a calculated one from the Alexandria database"}, "ground_state": {"method": "r²SCAN", "program": "dft", "energy_above_hull_meV_per_atom": 8, "magnetic_order": "ferromagnetic"}, "notes_on_the_results": {"notes": ["At Sn the calculation gives a contact hyperfine field of −8.3 T, counted as positive along the crystal's net spin moment.", "By Löwdin's projections, Sn's valence shell holds 1.39 s and 3.17 p electrons, of which the p orbital along the axis of Vzz holds 1.03 electrons, and the two across it 1.07 each on average. These counts move charge from anions to cations, so they compare only between sites with like neighbours, and to about 0.03 electron. In our tests an imbalance of under 0.2 electron followed the gradient poorly. In a few test crystals an s electron was worth about +3.6 mm/s of shift, and a p electron −0.4."]}, "run_times": {"this_property": ["r²SCAN single point with electric field gradients, 2 runs (16 atoms, spin-polarised): 8.1 min (200 k-points) and 14 min (490 k-points) on 16 vCPUs (AMD EPYC).", "r²SCAN single point (16 atoms, 200 k-points, spin-polarised): 6.9 min on 16 vCPUs (AMD EPYC).", "Together these used 7.8 vCPU-hours."]}}